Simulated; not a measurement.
{"formula": "UPdSb", "space_group": "P6_3/mmc", "property": "surface energy and work function", "of": {"face": "(0 0 0 1)", "termination": "half a plane of U, with PdSb at 1.93 Å beneath it as cut"}, "method": {"name": "r²SCAN on a slab", "program": "dft", "known_error": "In our r²SCAN tests on four faces of Fe and Ni, work functions were 0.25 to 1.0 eV too low, and Fe's mean surface energy matched measurement; other magnets' are untested."}, "notes": ["The slab was started in the crystal's magnetic order, and no other was tried at the face.", "Its f electrons can settle in other orbitals than the crystal's, which isn't checked directly. In our tests that moved a metal's surface energy by about 0.1 J/m², and made an oxide's far too high.", "The surface stress is rough: in our test on one face of a metal, it went from 0.8 to 1.9 N/m with the mesh and the thickness.", "The moments are sizes, for each element's outermost atoms, however deep those lie. Each is within a sphere whose radius is about 0.4 of its atom's shortest bond, so a change in that bond at the face changes the value by that alone.", "The cut leaves half of one plane on each side, and a face that ends in a whole plane can have very different values.", "The cut breaks 16.2 U–Pd (3.28 to 3.32 Å), 16.2 U–Sb (3.28 to 3.31 Å) and 5.4 U–U (3.86 Å) bonds per nm², for the two new faces together.", "The slab is bare and stoichiometric. A learned potential (PET-OMat) chose its cut and starting positions, from which r²SCAN relaxed it, with its middle held. A reconstruction may have been missed, and no other thickness was tried.", "The values leave out spin–orbit coupling.", "The remaining notes are on the crystal's structure and ground state.", "A real form can lie above another if it is made at high pressure or temperature. DFT can also misrank two forms, as r²SCAN puts rutile above anatase, and hcp Co above bcc.", "A partly filled 5f shell has several states in r²SCAN, and a calculation can end in one that is up to 0.1 eV per atom above the lowest, with another gap and another ranking of the magnetic orders. In our tests, r²SCAN's volumes for metals with moments on uranium ran from 4% too small to 7% too large.", "DFT can miss strong correlation in the 5f bands of uranium, so the real states at the Fermi level may be quite different.", "r²SCAN can give a metal moments that are too large, or that the real one lacks, and can choose the wrong order."], "caution": "Some of these results are doubtful; see the notes after them.", "structure": {"cell": {"a": 4.618, "c": 7.711}, "sites": [["U", "2a", 0, 0, 0], ["Pd", "2c", "1/3", "2/3", 0.25], ["Sb", "2d", "1/3", "2/3", 0.75]], "relaxed_in": "r²SCAN", "starting_structure": "a calculated one from the Materials Project", "slab": {"atoms": 24, "thickness_A": 15.4, "surface_cell": {"a": 4.58, "b": 8.06, "gamma": 90.0}}}, "values": {"surface_energy_J_per_m2": 1.12, "work_function_eV": 2.66, "tensile_surface_stress_averaged_over_directions_N_per_m": -0.3, "outer_atoms_move_out_from_slab_middle_A": {"U": -0.48}, "moment_within_spheres_of_topmost_atoms_μB": {"U": 2.81}, "their_moment_within_spheres_in_the_crystal_μB": {"U": 2.72}}, "ground_state": {"method": "r²SCAN", "program": "dft", "energy_above_hull_meV_per_atom": 29, "magnetic_order": "ferromagnetic", "kind_of_order_is_decided_in_this_method": false}, "notes_on_the_results": {"notes": ["Those differ slightly, which adds to the error of any difference between the runs, and can by itself fail a check.", "Relaxed in a learned potential, the crystal itself gains a little by distorting, which may have lowered this surface energy by up to 0.08 J/m².", "The remaining notes are on the crystal's structure and ground state.", "The crystal lies 29 meV per atom above another structure of this formula, one from our own calculations in space group P6_3mc.", "The ground state's moments on uranium are the spins alone, without the orbital moments that spin–orbit coupling brings. The real moments on uranium, and their order, may be quite different, and in many such metals they vanish.", "The magnetic order is undecided, since the states that were compared may fill their orbitals differently.", "A distortion to a lower symmetry strains the crystal by up to 0.8% and shifts atoms by up to 0.01 Å, which is averaged out in the structure that is given.", "Spin–orbit coupling takes the ground state's density of states at the Fermi level from 0.40 to 0.54 per eV per atom."]}, "run_times": {"this_property": ["The learned potential PET-OMat, first guess at the structure, which DFT may not use (12 atoms): 9 s on 4 vCPUs (AMD EPYC).", "The learned potential PET-OMat, screening and relaxations of candidate slabs, 3 runs (at most 96 atoms): from 92 s (1 face) to 9.8 min (13 faces) on 16 vCPUs (AMD EPYC), summing to 14 min.", "r²SCAN relaxation in a fixed cell, 3 runs (24 atoms, spin-polarised, cell with vacuum): from 2.2 min (40 k-points, 5 steps) to 5.2 min (32 k-points, 7 steps) on 16 vCPUs (AMD EPYC), summing to 11 min.", "r²SCAN single point, 4 runs (spin-polarised): from 2.2 min (24 atoms, 60 k-points, cell with vacuum) to 4.3 min (24 atoms, 96 k-points, cell with vacuum) on 16 vCPUs (AMD EPYC), summing to 13 min.", "r²SCAN single point, 3 runs (spin-polarised): from 10 min (12 atoms, 756 k-points) to 86 min (24 atoms, 96 k-points, cell with vacuum) on 32 vCPUs, summing to 1.9 h.", "r²SCAN relaxation in a fixed cell (24 atoms, 40 k-points, spin-polarised, cell with vacuum, 5 steps): 38 min on 16 vCPUs (AMD EPYC).", "r²SCAN single point, with its SCF unconverged (24 atoms, 96 k-points, spin-polarised, cell with vacuum): 50 min on 16 vCPUs (AMD EPYC).", "Together these used 93 vCPU-hours.", "These runs were for 4 cuts of its faces together."]}}